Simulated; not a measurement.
{"formula": "Co3Si4", "space_group": "C2/m", "property": "surface energy and work function", "of": {"face": "(1 0 0)", "termination": "half a plane of Co, with Si at 0.69 Å beneath it as cut"}, "method": {"name": "r²SCAN on a slab", "program": "dft"}, "notes": ["The cut leaves half of one plane on each side, and a face that ends in a whole plane can have very different values.", "The cut breaks 18.2 Co–Si (2.27 to 2.32 Å), 6.1 Co–Co (2.45 Å) and 6.1 Si–Si (2.41 Å) bonds per nm², for the two new faces together.", "The slab is bare and stoichiometric. A learned potential (PET-OMat) chose its cut and starting positions, from which r²SCAN relaxed it, with its middle held.", "The remaining notes are on the crystal's structure and ground state.", "r²SCAN puts the magnetic metals Cr, Fe and Co too low in energy beside many of their compounds, so one that has been made can seem unstable, most of all where that element is among its competing phases."], "caution": "Some of these results are doubtful; see the notes after them.", "structure": {"cell": {"a": 10.835, "b": 3.564, "c": 4.62, "beta": 103.82}, "sites": [["Co", "2a", 0, 0, 0], ["Co", "4i", 0.2136, 0, 0.3327], ["Si", "4i", 0.1795, 0, 0.8272], ["Si", "4i", 0.4346, 0, 0.6771]], "relaxed_in": "r²SCAN", "starting_structure": "a guess, made by putting other elements into a known structure and scaling its cell", "slab": {"atoms": 56, "thickness_A": 10.5, "surface_cell": {"a": 7.13, "b": 9.24, "gamma": 90.0}}}, "values": {"surface_energy_J_per_m2": null, "work_function_eV": null}, "ground_state": {"method": "r²SCAN", "program": "dft", "energy_above_hull_meV_per_atom": 235, "magnetic_order": "antiferromagnetic"}, "notes_on_the_results": {"notes": ["The slab, or the cell that it's set against, may not have kept the crystal's state of spins and orbitals. So its figures are unreliable, and none is given as a value.", "The remaining notes are on the crystal's structure and ground state.", "Another structure of this formula, one built by analogy with a form of Rh₃Si₄, in space group Pnma, lies 159 meV per atom below the crystal.", "DFT often gives a metal weak moments that the real one lacks, so this one's may not be real."], "on_the_method": {"known_error": "None applies, since it gives no value."}}, "run_times": {"this_property": ["The learned potential PET-OMat, first guess at the structure, which DFT may not use (14 atoms): 9 s on 4 vCPUs (AMD EPYC).", "The learned potential PET-OMat, screening and relaxations of candidate slabs, 4 runs (at most 96 atoms): from 52 s (1 face) to 5.5 min (15 faces) on 16 vCPUs (AMD EPYC), summing to 12 min.", "r²SCAN relaxation in a fixed cell, 5 runs (spin-polarised, cell with vacuum): from 65 s (28 atoms, 44 k-points, 6 steps) to 3.9 min (84 atoms, 16 k-points, 9 steps) on 16 vCPUs (AMD EPYC), summing to 15 min.", "r²SCAN single point, 8 runs: from 62 s (14 atoms, 1,296 k-points, spin-polarised) to 3.2 min (28 atoms, 144 k-points, spin-polarised, cell with vacuum) on 16 vCPUs (AMD EPYC), summing to 15 min.", "Together these used 11 vCPU-hours.", "These runs were for 4 cuts of its faces together."]}}